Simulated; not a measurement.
{"formula": "BaSrCd2O2S2", "space_group": "P3m1", "property": "orbital make-up of the electronic states", "method": {"name": "r²SCAN, with Löwdin's projections of the states", "program": "our DFT code", "known_error": "In our tests on 61 crystals, our DFT code and VASP agreed within 0.05 eV on a centre and 1 point on a share nine times in ten, but another choice of orbitals often changes a share by 10 to 60% of itself, and typically moves a centre by 0.1 eV, or by 0.3 for an early metal's d and 0.7 for a metal's p."}, "notes": ["Our DFT code projects the states on free atoms' orbitals, made orthogonal by Löwdin's method, and our own script averages over energy, so counts and shares are approximate.", "A shell's centre is the mean energy of the middle 80% of its filled states, over all its element's atoms, and its marks are the means around their 10% and 90% points. Its count includes its share of the bonds, so a formally empty shell has one too.", "What a shell has below the lowest energy that is counted, as in the 2s bands of N, O and F, is left out, so its count can be short.", "In our tests against measurement (in arXiv:1505.05245 and arXiv:2007.11150), r²SCAN put the d states of Zn and Cd 1.6 to 3.2 eV too high.", "Energies are from the valence-band top, and states are counted down to −12 eV, or −17 for Ba 5p and Cd 4d. A shell may have gaps between its marks, so its centre is a mean and needn't be a level. Weight in a distant band can pull a mark far out, and the centre too.", "The shares of the highest filled and the lowest empty state are means over any states that are degenerate with them. Those within 0.3 eV can differ, since a flatter band nearby can outweigh that state.", "The empty d shells of Ba and Sr are projected on for the shares, and not for the counts.", "The d shells of Ba and Sr are wide enough to take in part of the neighbours' states, so their weight in the filled states can be too high.", "These states are calculated without spin–orbit coupling, which would split Ba 5p.", "The remaining notes are on the crystal's structure and ground state.", "The gap of an oxide of Zn, Cd, In or tetravalent Sn in r²SCAN is often half the real one."], "caution": "Some of these results are doubtful; see the notes after them.", "values": {"filled_shells": {"Ba 5p": {"electrons_per_atom": 6.0, "centre_eV": -10.65, "lower_mark_eV": -11.3, "upper_mark_eV": -9.8}, "Cd 4d": {"electrons_per_atom": 10.0, "centre_eV": -7.09, "lower_mark_eV": -7.3, "upper_mark_eV": -6.5}, "O 2p": {"electrons_per_atom": 5.4, "centre_eV": -0.92, "lower_mark_eV": -2.7, "upper_mark_eV": -0.3}, "S 3p": {"electrons_per_atom": 5.3, "centre_eV": -1.62, "lower_mark_eV": -4.0, "upper_mark_eV": -0.3}}, "shares_within_0.3_eV_of_the_valence_band_top_percent": {"O 2p": 50, "S 3p": 39, "Cd 4d": 4, "Ba 5d": 2, "Sr 4d": 1, "the rest": 4}, "shares_within_0.3_eV_of_the_conduction_band_bottom_percent": {"S 3p": 8, "O 2p": 5, "Sr 4d": 1, "the rest": 85}, "shares_of_the_highest_filled_state_percent": {"S 3p": 76, "O 2p": 16, "Cd 4d": 6, "Sr 4d": 1, "the rest": 2}, "shares_of_the_lowest_empty_state_percent": {"S 3p": 5, "O 2p": 5, "the rest": 90}}, "structure": {"cell": {"a": 4.124, "c": 12.358}, "sites": [["Ba", "1a", 0, 0, 0], ["Sr", "1b", "1/3", "2/3", 0.5002], ["Cd", "1c", "2/3", "1/3", 0.2751], ["Cd", "1c", "2/3", "1/3", 0.7587], ["O", "1c", "2/3", "1/3", 0.4468], ["O", "1c", "2/3", "1/3", 0.9306], ["S", "1a", 0, 0, 0.6787], ["S", "1b", "1/3", "2/3", 0.1953]], "relaxed_in": "r²SCAN", "starting_structure": "a calculated one from the Open Quantum Materials Database"}, "ground_state": {"method": "r²SCAN", "program": "our DFT code", "energy_above_hull_meV_per_atom": 7, "magnetic_order": "none"}, "notes_on_the_results": {"notes": ["The highest energy at which Ba 5p holds most of the states is −10.20 eV, and the next band begins 2.75 eV above that.", "The rest of the states lies in shells that aren't named, such as most elements' outer s, or in no orbital, as between the atoms. At the conduction-band bottom it is so large that the named shells are a poor description. Most metals' empty p shells aren't projected on, so their neighbours' counts and shares take in part of that weight."]}, "run_times": {"this_property": ["Our DFT code, r²SCAN single point with density of states, 2 runs (8 atoms, 147 k-points, 1,280-point k-mesh for the density of states): 20 to 23 s each on 16 vCPUs (Intel Xeon).", "Of these, the runs added for the analysis of the shells (methods run: r²SCAN) used 6.1 vCPU-minutes.", "Of these, the runs added for the analysis of the band edges (methods run: r²SCAN) used 5.3 vCPU-minutes.", "A calculation may also rest on runs that weren't added for it."]}}